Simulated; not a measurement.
{"series": "Core levels after adsorption of SiMe3(NMe2) on amorphous SiO₂", "what_changes": "how the surface is ended", "about": "These values are gathered from the members' own records, and the series may have further members that aren't given here. A pair of members is compared in the methods that have both. The methods disagree on it if two put it in opposite orders, each by more than any stated margin, and it's otherwise too close to tell if one is within that margin. Signs are counted likewise. A percentage is null where the mean size is within the margin. Agreement between methods doesn't show that they're right.", "quantities": [{"quantity": "Si 2p3/2 binding energy from the clean face's vacuum level, in eV", "methods_and_checks": ["Plane-wave PAW DFT in VASP 6.6.1, as the difference of total energies with and without a core hole, corrected on a surface for the hole's periodic images. Each functional takes the same structure, which r²SCAN+rVV10 in our DFT code relaxed, mostly from a learned potential's proposal. Each element's binding energies are tied to one measured line, so the functionals' agreement on their size shows little, and it's their changes between members that test them. The runs have a frozen core, and on our test molecules r²SCAN's 2p shifts of Al, Si, P and S were on average 6 to 7% larger than all-electron PySCF's, by up to 0.6 eV, and some metals' were off by as large a share or more. A small shift whose initial- and final-state parts nearly cancel can be off by a larger one. A member with unlike atoms of an element gives the sort that its note names. Unless the quantity names an element, that atom can be of another element from one member to the next, as the one that binds comes first. Outside metals each face has its own zero, its vacuum level, so a change of binding energy between faces includes that of their potentials, and spectra wouldn't show it as it stands. Members can differ in their site and coverage, and their own records have the known errors."], "members": [{"member": "amorphous SiO₂ with 4.1 OH per nm²", "note": "2p3/2 of Si in SiMe3(NMe2) (which has no bond to the surface), bonded to N and 3 C; its sort is unchecked against measurements", "r²SCAN": 105.99, "HSE06": 106.01, "PBEsol": 105.94}, {"member": "dried amorphous SiO₂, with strained, exposed Si and 1.4 free OH per nm²", "note": "2p3/2 of Si in SiMe3(NMe2), bonded to 3 C and N; its sort is unchecked against measurements", "r²SCAN": 107.09, "HSE06": 107.14, "PBEsol": 107.03}], "agreement": {"margin": 0.1, "all methods": {"on_each_member's_sign": {"agree": 2, "disagree": 0}, "on_each_pair's_order": {"agree": 1, "disagree": 0}}, "HSE06 against r²SCAN": {"on_each_member's_sign": {"agree": 2, "disagree": 0}, "on_each_pair's_order": {"agree": 1, "disagree": 0}, "mean_difference": 0.035, "mean_absolute_difference_as_percent_of_the_mean_size": 0.0, "mean_absolute_difference_in_changes_between_members_as_percent_of_their_mean_size": 2.7}, "PBEsol against r²SCAN": {"on_each_member's_sign": {"agree": 2, "disagree": 0}, "on_each_pair's_order": {"agree": 1, "disagree": 0}, "mean_difference": -0.055, "mean_absolute_difference_as_percent_of_the_mean_size": 0.1, "mean_absolute_difference_in_changes_between_members_as_percent_of_their_mean_size": 0.9}}}, {"quantity": "shift from free SiMe3(NMe2)'s Si bonded to N and 3 C, in eV", "methods_and_checks": ["Plane-wave PAW DFT in VASP 6.6.1, as the difference of total energies with and without a core hole, corrected on a surface for the hole's periodic images. Each functional takes the same structure, which r²SCAN+rVV10 in our DFT code relaxed, mostly from a learned potential's proposal. Each element's binding energies are tied to one measured line, so the functionals' agreement on their size shows little, and it's their changes between members that test them. The runs have a frozen core, and on our test molecules r²SCAN's 2p shifts of Al, Si, P and S were on average 6 to 7% larger than all-electron PySCF's, by up to 0.6 eV, and some metals' were off by as large a share or more. A small shift whose initial- and final-state parts nearly cancel can be off by a larger one. A member with unlike atoms of an element gives the sort that its note names. Unless the quantity names an element, that atom can be of another element from one member to the next, as the one that binds comes first. Outside metals each face has its own zero, its vacuum level, so a change of binding energy between faces includes that of their potentials, and spectra wouldn't show it as it stands. Members can differ in their site and coverage, and their own records have the known errors."], "members": [{"member": "amorphous SiO₂ with 4.1 OH per nm²", "note": "2p3/2 of Si in SiMe3(NMe2) (which has no bond to the surface), bonded to N and 3 C; counted from free SiMe3(NMe2)'s Si bonded to N and 3 C; its sort is unchecked against measurements", "r²SCAN": 0.13, "HSE06": 0.13, "PBEsol": 0.09}, {"member": "dried amorphous SiO₂, with strained, exposed Si and 1.4 free OH per nm²", "note": "2p3/2 of Si in SiMe3(NMe2), bonded to 3 C and N; counted from free SiMe3(NMe2)'s Si bonded to N and 3 C; its sort is unchecked against measurements", "r²SCAN": 1.24, "HSE06": 1.27, "PBEsol": 1.17}], "agreement": {"margin": 0.1, "all methods": {"on_each_member's_sign": {"agree": 1, "disagree": 0, "too_close_to_tell": 1}, "on_each_pair's_order": {"agree": 1, "disagree": 0}}, "HSE06 against r²SCAN": {"on_each_member's_sign": {"agree": 2, "disagree": 0}, "on_each_pair's_order": {"agree": 1, "disagree": 0}, "mean_difference": 0.015, "mean_absolute_difference_as_percent_of_the_mean_size": 2.2, "mean_absolute_difference_in_changes_between_members_as_percent_of_their_mean_size": 2.7}, "PBEsol against r²SCAN": {"on_each_member's_sign": {"agree": 1, "disagree": 0, "too_close_to_tell": 1}, "on_each_pair's_order": {"agree": 1, "disagree": 0}, "mean_difference": -0.055, "mean_absolute_difference_as_percent_of_the_mean_size": 8.0, "mean_absolute_difference_in_changes_between_members_as_percent_of_their_mean_size": 2.7}}}, {"quantity": "N 1s binding energy from the clean face's vacuum level, in eV", "methods_and_checks": ["Plane-wave PAW DFT in VASP 6.6.1, as the difference of total energies with and without a core hole, corrected on a surface for the hole's periodic images. Each functional takes the same structure, which r²SCAN+rVV10 in our DFT code relaxed, mostly from a learned potential's proposal. Each element's binding energies are tied to one measured line, so the functionals' agreement on their size shows little, and it's their changes between members that test them. The runs have a frozen core, and on our test molecules r²SCAN's 2p shifts of Al, Si, P and S were on average 6 to 7% larger than all-electron PySCF's, by up to 0.6 eV, and some metals' were off by as large a share or more. A small shift whose initial- and final-state parts nearly cancel can be off by a larger one. A member with unlike atoms of an element gives the sort that its note names. Unless the quantity names an element, that atom can be of another element from one member to the next, as the one that binds comes first. Outside metals each face has its own zero, its vacuum level, so a change of binding energy between faces includes that of their potentials, and spectra wouldn't show it as it stands. Members can differ in their site and coverage, and their own records have the known errors."], "members": [{"member": "amorphous SiO₂ with 4.1 OH per nm²", "note": "1s of N in SiMe3(NMe2) (which has no bond to the surface), bonded to 2 C and Si; its sort is unchecked against measurements", "r²SCAN": 404.5, "HSE06": 404.55, "PBEsol": 404.62}, {"member": "dried amorphous SiO₂, with strained, exposed Si and 1.4 free OH per nm²", "note": "1s of N in SiMe3(NMe2), bonded to 2 C and Si, and to Si of the surface; its sort is unchecked against measurements", "r²SCAN": 406.12, "HSE06": 406.21, "PBEsol": 406.2}], "agreement": {"margin": 0.1, "all methods": {"on_each_member's_sign": {"agree": 2, "disagree": 0}, "on_each_pair's_order": {"agree": 1, "disagree": 0}}, "HSE06 against r²SCAN": {"on_each_member's_sign": {"agree": 2, "disagree": 0}, "on_each_pair's_order": {"agree": 1, "disagree": 0}, "mean_difference": 0.07, "mean_absolute_difference_as_percent_of_the_mean_size": 0.0, "mean_absolute_difference_in_changes_between_members_as_percent_of_their_mean_size": 2.5}, "PBEsol against r²SCAN": {"on_each_member's_sign": {"agree": 2, "disagree": 0}, "on_each_pair's_order": {"agree": 1, "disagree": 0}, "mean_difference": 0.1, "mean_absolute_difference_as_percent_of_the_mean_size": 0.0, "mean_absolute_difference_in_changes_between_members_as_percent_of_their_mean_size": 2.5}}}, {"quantity": "shift from free SiMe3(NMe2)'s N bonded to 2 C and Si, in eV", "methods_and_checks": ["Plane-wave PAW DFT in VASP 6.6.1, as the difference of total energies with and without a core hole, corrected on a surface for the hole's periodic images. Each functional takes the same structure, which r²SCAN+rVV10 in our DFT code relaxed, mostly from a learned potential's proposal. Each element's binding energies are tied to one measured line, so the functionals' agreement on their size shows little, and it's their changes between members that test them. The runs have a frozen core, and on our test molecules r²SCAN's 2p shifts of Al, Si, P and S were on average 6 to 7% larger than all-electron PySCF's, by up to 0.6 eV, and some metals' were off by as large a share or more. A small shift whose initial- and final-state parts nearly cancel can be off by a larger one. A member with unlike atoms of an element gives the sort that its note names. Unless the quantity names an element, that atom can be of another element from one member to the next, as the one that binds comes first. Outside metals each face has its own zero, its vacuum level, so a change of binding energy between faces includes that of their potentials, and spectra wouldn't show it as it stands. Members can differ in their site and coverage, and their own records have the known errors."], "members": [{"member": "amorphous SiO₂ with 4.1 OH per nm²", "note": "1s of N in SiMe3(NMe2) (which has no bond to the surface), bonded to 2 C and Si; counted from free SiMe3(NMe2)'s N bonded to 2 C and Si; its sort is unchecked against measurements", "r²SCAN": 0.77, "HSE06": 0.78, "PBEsol": 0.73}, {"member": "dried amorphous SiO₂, with strained, exposed Si and 1.4 free OH per nm²", "note": "1s of N in SiMe3(NMe2), bonded to 2 C and Si, and to Si of the surface; counted from free SiMe3(NMe2)'s N bonded to 2 C and Si; its sort is unchecked against measurements", "r²SCAN": 2.39, "HSE06": 2.45, "PBEsol": 2.31}], "agreement": {"margin": 0.1, "all methods": {"on_each_member's_sign": {"agree": 2, "disagree": 0}, "on_each_pair's_order": {"agree": 1, "disagree": 0}}, "HSE06 against r²SCAN": {"on_each_member's_sign": {"agree": 2, "disagree": 0}, "on_each_pair's_order": {"agree": 1, "disagree": 0}, "mean_difference": 0.035, "mean_absolute_difference_as_percent_of_the_mean_size": 2.2, "mean_absolute_difference_in_changes_between_members_as_percent_of_their_mean_size": 3.1}, "PBEsol against r²SCAN": {"on_each_member's_sign": {"agree": 2, "disagree": 0}, "on_each_pair's_order": {"agree": 1, "disagree": 0}, "mean_difference": -0.06, "mean_absolute_difference_as_percent_of_the_mean_size": 3.8, "mean_absolute_difference_in_changes_between_members_as_percent_of_their_mean_size": 2.5}}}, {"quantity": "C 1s binding energy from the clean face's vacuum level, in eV", "methods_and_checks": ["Plane-wave PAW DFT in VASP 6.6.1, as the difference of total energies with and without a core hole, corrected on a surface for the hole's periodic images. Each functional takes the same structure, which r²SCAN+rVV10 in our DFT code relaxed, mostly from a learned potential's proposal. Each element's binding energies are tied to one measured line, so the functionals' agreement on their size shows little, and it's their changes between members that test them. The runs have a frozen core, and on our test molecules r²SCAN's 2p shifts of Al, Si, P and S were on average 6 to 7% larger than all-electron PySCF's, by up to 0.6 eV, and some metals' were off by as large a share or more. A small shift whose initial- and final-state parts nearly cancel can be off by a larger one. A member with unlike atoms of an element gives the sort that its note names. Unless the quantity names an element, that atom can be of another element from one member to the next, as the one that binds comes first. Outside metals each face has its own zero, its vacuum level, so a change of binding energy between faces includes that of their potentials, and spectra wouldn't show it as it stands. Members can differ in their site and coverage, and their own records have the known errors."], "members": [{"member": "amorphous SiO₂ with 4.1 OH per nm²", "note": "1s of C in SiMe3(NMe2) (which has no bond to the surface), bonded to 3 H and Si; its sort is unchecked against measurements", "r²SCAN": 289.43, "HSE06": 289.45, "PBEsol": 289.44}, {"member": "dried amorphous SiO₂, with strained, exposed Si and 1.4 free OH per nm²", "note": "1s of C in SiMe3(NMe2), bonded to 3 H and N; its sort is unchecked against measurements", "r²SCAN": 291.93, "HSE06": 291.98, "PBEsol": 291.85}]}, {"quantity": "shift from free SiMe3(NMe2)'s C bonded to 3 H and Si, in eV", "methods_and_checks": ["Plane-wave PAW DFT in VASP 6.6.1, as the difference of total energies with and without a core hole, corrected on a surface for the hole's periodic images. Each functional takes the same structure, which r²SCAN+rVV10 in our DFT code relaxed, mostly from a learned potential's proposal. Each element's binding energies are tied to one measured line, so the functionals' agreement on their size shows little, and it's their changes between members that test them. The runs have a frozen core, and on our test molecules r²SCAN's 2p shifts of Al, Si, P and S were on average 6 to 7% larger than all-electron PySCF's, by up to 0.6 eV, and some metals' were off by as large a share or more. A small shift whose initial- and final-state parts nearly cancel can be off by a larger one. A member with unlike atoms of an element gives the sort that its note names. Unless the quantity names an element, that atom can be of another element from one member to the next, as the one that binds comes first. Outside metals each face has its own zero, its vacuum level, so a change of binding energy between faces includes that of their potentials, and spectra wouldn't show it as it stands. Members can differ in their site and coverage, and their own records have the known errors."], "members": [{"member": "amorphous SiO₂ with 4.1 OH per nm²", "note": "1s of C in SiMe3(NMe2) (which has no bond to the surface), bonded to 3 H and Si; counted from free SiMe3(NMe2)'s C bonded to 3 H and Si; its sort is unchecked against measurements", "r²SCAN": -0.24, "HSE06": -0.24, "PBEsol": -0.3}, {"member": "dried amorphous SiO₂, with strained, exposed Si and 1.4 free OH per nm²", "note": "1s of C in SiMe3(NMe2), bonded to 3 H and Si; the mean of 1 at 0.13 and 2 at 0.80 in r²SCAN; counted from free SiMe3(NMe2)'s C bonded to 3 H and Si; its sort is unchecked against measurements", "r²SCAN": 0.58, "HSE06": 0.6, "PBEsol": 0.51}], "agreement": {"margin": 0.1, "all methods": {"on_each_member's_sign": {"agree": 2, "disagree": 0}, "on_each_pair's_order": {"agree": 1, "disagree": 0}}, "HSE06 against r²SCAN": {"on_each_member's_sign": {"agree": 2, "disagree": 0}, "on_each_pair's_order": {"agree": 1, "disagree": 0}, "mean_difference": 0.01, "mean_absolute_difference_as_percent_of_the_mean_size": 2.4, "mean_absolute_difference_in_changes_between_members_as_percent_of_their_mean_size": 2.4}, "PBEsol against r²SCAN": {"on_each_member's_sign": {"agree": 2, "disagree": 0}, "on_each_pair's_order": {"agree": 1, "disagree": 0}, "mean_difference": -0.065, "mean_absolute_difference_as_percent_of_the_mean_size": 15.9, "mean_absolute_difference_in_changes_between_members_as_percent_of_their_mean_size": 1.2}}}, {"quantity": "shift from free SiMe3(NMe2)'s C bonded to 3 H and N, in eV", "methods_and_checks": ["Plane-wave PAW DFT in VASP 6.6.1, as the difference of total energies with and without a core hole, corrected on a surface for the hole's periodic images. Each functional takes the same structure, which r²SCAN+rVV10 in our DFT code relaxed, mostly from a learned potential's proposal. Each element's binding energies are tied to one measured line, so the functionals' agreement on their size shows little, and it's their changes between members that test them. The runs have a frozen core, and on our test molecules r²SCAN's 2p shifts of Al, Si, P and S were on average 6 to 7% larger than all-electron PySCF's, by up to 0.6 eV, and some metals' were off by as large a share or more. A small shift whose initial- and final-state parts nearly cancel can be off by a larger one. A member with unlike atoms of an element gives the sort that its note names. Unless the quantity names an element, that atom can be of another element from one member to the next, as the one that binds comes first. Outside metals each face has its own zero, its vacuum level, so a change of binding energy between faces includes that of their potentials, and spectra wouldn't show it as it stands. Members can differ in their site and coverage, and their own records have the known errors."], "members": [{"member": "amorphous SiO₂ with 4.1 OH per nm²", "note": "1s of C in SiMe3(NMe2) (which has no bond to the surface), bonded to 3 H and N; counted from free SiMe3(NMe2)'s C bonded to 3 H and N; its sort is unchecked against measurements", "r²SCAN": 0.19, "HSE06": 0.19, "PBEsol": 0.14}, {"member": "dried amorphous SiO₂, with strained, exposed Si and 1.4 free OH per nm²", "note": "1s of C in SiMe3(NMe2), bonded to 3 H and N; counted from free SiMe3(NMe2)'s C bonded to 3 H and N; its sort is unchecked against measurements", "r²SCAN": 0.77, "HSE06": 0.81, "PBEsol": 0.71}], "agreement": {"margin": 0.1, "all methods": {"on_each_member's_sign": {"agree": 2, "disagree": 0}, "on_each_pair's_order": {"agree": 1, "disagree": 0}}, "HSE06 against r²SCAN": {"on_each_member's_sign": {"agree": 2, "disagree": 0}, "on_each_pair's_order": {"agree": 1, "disagree": 0}, "mean_difference": 0.02, "mean_absolute_difference_as_percent_of_the_mean_size": 4.2, "mean_absolute_difference_in_changes_between_members_as_percent_of_their_mean_size": 6.9}, "PBEsol against r²SCAN": {"on_each_member's_sign": {"agree": 2, "disagree": 0}, "on_each_pair's_order": {"agree": 1, "disagree": 0}, "mean_difference": -0.055, "mean_absolute_difference_as_percent_of_the_mean_size": 11.5, "mean_absolute_difference_in_changes_between_members_as_percent_of_their_mean_size": 1.7}}}]}